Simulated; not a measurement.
{"formula": "BaSm2PdO5", "space_group": "P4/mbm", "property": "electric field gradients and quadrupole couplings", "method": {"name": "r²SCAN", "program": "our DFT code", "known_error": "In our tests on 74 crystals, 83 quadrupole couplings of various elements lay typically 10% from the measured ones, and within 25% four times in five, though small ones can be far off."}, "notes": ["The gradients are for atoms at rest. Vzz is the tensor's principal value of largest size. A coupling is the size of eQVzz/h, for the isotope's tabulated quadrupole moment Q (Stone, IAEA, INDC(NDS)-0833, 2021). A site's number counts its element's sites in the structure's order.", "Any hyperfine field from the 4f moments of Sm is left out.", "The remaining notes are on the crystal's structure and ground state.", "Sm is calculated as trivalent, with its 4f electrons held in the core, so their moment and levels are left out. Its PAW file is pslibrary's, regenerated with an added f projector that was set by agreement with VASP.", "Sm's empty 4f level may really lie below the conduction band, and narrow the gap.", "The gap in r²SCAN is usually too narrow, unless a real 4f level lies inside it."], "structure": {"cell": {"a": 6.665, "c": 5.894}, "sites": [["Ba", "2a", 0, 0, 0], ["Sm", "4h", 0.1727, 0.6727, 0.5], ["Pd", "2d", 0, 0.5, 0], ["O", "2b", 0, 0, 0.5], ["O", "8k", 0.3592, 0.8592, 0.2534]], "relaxed_in": "r²SCAN", "starting_structure": "a measured one from the Crystallography Open Database"}, "values": {"sites": {"Ba": {"Vzz_1e21_V_per_m2": -7.11, "asymmetry": 0.0, "isotope": "137Ba", "quadrupole_coupling_size_MHz": 40.6, "highest_NQR_line_MHz": 20.3}, "Sm": {"Vzz_1e21_V_per_m2": null}, "Pd": {"Vzz_1e21_V_per_m2": null}, "O1": {"Vzz_1e21_V_per_m2": -0.64, "asymmetry": 0.0, "Vzz_axis": "along c", "isotope": "17O", "quadrupole_coupling_size_MHz": 0.399, "highest_NQR_line_MHz": 0.12}, "O2": {"Vzz_1e21_V_per_m2": 7.32, "asymmetry": 0.06, "Vzz_axis": "towards a neighbouring Pd", "isotope": "17O", "quadrupole_coupling_size_MHz": 4.53, "highest_NQR_line_MHz": 1.36}}}, "ground_state": {"method": "r²SCAN", "program": "our DFT code", "energy_above_hull_meV_per_atom": 0, "magnetic_order_without_4f_moments": "none"}, "notes_on_the_results": {"notes": ["In 10²¹ V/m², Vzz comes out as +9.59 (asymmetry 0.14) at Sm. That isn't given as a value, since the 4f electrons are frozen as a round shell, which leaves out their own gradient.", "In 10²¹ V/m², Vzz comes out as +3.93 (asymmetry 0.25) at Pd. That isn't given as a value, since it's what is left of large parts that cancel, on which our codes have disagreed.", "By Löwdin's projections, O1's p orbital along the axis of Vzz holds 1.69 electrons, and the two across it 1.65 each on average; O2's p orbital along the axis of Vzz holds 1.53 electrons, and the two across it 1.72 each on average. These counts move charge from anions to cations, so they compare only between sites with like neighbours, and to about 0.03 electron. In our tests an imbalance of under 0.2 electron followed the gradient poorly."]}, "run_times": {"this_property": ["Our DFT code, r²SCAN single point with electric field gradients (18 atoms, 144 k-points): 19 s on 4 vCPUs (AMD EPYC).", "Our DFT code, r²SCAN single point (18 atoms, 144 k-points): 29 s on 4 vCPUs (AMD EPYC).", "Together these used 3.2 vCPU-minutes."]}}